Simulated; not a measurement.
{"formula": "NaSc(SeO3)2", "space_group": "Pnma", "property": "effective masses", "method": {"name": "r²SCAN without spin–orbit coupling or phonons, as the bare bands' conductivity masses, averaged over each edge's carriers at 300 K", "program": "The DFT code and BoltzTraP2 26.3.1"}, "notes": ["A carrier's mass is the harmonic mean over directions.", "The distance to the next band is the least at one k-point, among the states within 0.1 eV of the edge.", "Coordinates of k are in the reciprocal axes of the conventional cell.", "The remaining notes are on the crystal's structure and ground state.", "The gap in r²SCAN is typically 20 to 30% too narrow, by our tests."], "caution": "Some of these results are doubtful; see the notes after them.", "values": {"electron_mass_mₑ": 4.9, "electron_masses_by_direction_mₑ": {"along b": 3.5, "along c": 6.0, "along a": 6.2}, "electron_density_of_states_mass_mₑ": 7.4, "effective_density_of_conduction_states_at_300_K_per_cm3": 5e+20, "conduction_bottom_at": "zone-boundary point k = (0, 0, 0.5)", "distance_to_the_next_conduction_band_eV": 0.0, "hole_mass_mₑ": 2.0, "hole_masses_by_direction_mₑ": {"along a": 1.1, "along c": 2.1, "along b": 7.5}, "hole_density_of_states_mass_mₑ": 3.0, "effective_density_of_valence_states_at_300_K_per_cm3": 1.3e+20, "valence_top_at": "Γ", "distance_to_the_next_valence_band_eV": 0.22}, "structure": {"cell": {"a": 12.793, "b": 5.497, "c": 8.149}, "sites": [["Na", "4c", 0.1073, 0.25, 0.0129], ["Sc", "4c", 0.4008, 0.25, 0.2008], ["Se", "4c", 0.2081, 0.25, 0.4952], ["Se", "4c", 0.4293, 0.25, 0.7826], ["O", "4c", 0.336, 0.25, 0.4383], ["O", "4c", 0.476, 0.25, 0.9766], ["O", "8d", 0.0037, 0.5131, 0.1974], ["O", "8d", 0.2102, 0.0079, 0.625]], "relaxed_in": "r²SCAN", "starting_structure": "a measured one from the Crystallography Open Database"}, "ground_state": {"method": "r²SCAN", "program": "dft", "energy_above_hull_meV_per_atom": 0, "magnetic_order": "none"}, "notes_on_the_results": {"notes": ["Two bands meet at the conduction bottom, to within 5 meV.", "HSE06 puts the conduction bottom near k = (0, 0, 0.33), so the electrons' masses may differ from these."], "on_the_method": {"known_error": "We have no test on bands as narrow as its electrons', whose masses depend strongly on the functional, and whose real carriers often hop as small polarons, while in our tests the holes' masses of nine semiconductors were 13% off HSE06's."}}, "run_times": {"this_property": ["r²SCAN single point with band energies, 6 runs (40 atoms, 24 k-points): from 18 s (bands at 28 k-points) to 87 s (bands at 320 k-points) on 16 vCPUs (AMD EPYC), summing to 6.1 min.", "r²SCAN single point with band energies (40 atoms, 24 k-points, bands at 2 k-points): 25 s on 4 vCPUs (AMD EPYC).", "BoltzTraP2, band interpolation and Boltzmann transport (40 atoms, 14 bands, 568 irreducible k-points): 22 s on 4 vCPUs (AMD EPYC).", "Together these used 1.7 vCPU-hours."]}}